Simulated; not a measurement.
{"formula": "ZnBe3Se4", "space_group": "P-43m", "property": "Bader charges", "method": {"name": "r²SCAN, with Bader's analysis of the density", "program": "our DFT code", "known_error": "In our tests on over 100 crystals, our DFT code's and VASP's mean charges of an element differed by 0.01 e in the median, and by about 0.3 e at most, in perchlorates, where our DFT code's match a calculation with all the electrons."}, "notes": ["A Bader charge is not an oxidation state: in a salt it's usually smaller, and in an alloy it also counts how the atoms share the space.", "Our own script averages the atoms' charges, and gives any maximum of the density on a bond between two like atoms of a non-metal or metalloid to those atoms.", "The remaining notes are on the crystal's structure and ground state.", "The gap in r²SCAN is typically 20 to 30% too narrow, by our tests."], "values": {"mean_charges_e": {"Zn": 0.8, "Be": 1.64, "Se": -1.43}, "mean_basin_volumes_Å3": {"Zn": 13.7, "Be": 2.4, "Se": 31.8}}, "structure": {"cell": {"a": 5.293}, "sites": [["Zn", "1a", 0, 0, 0], ["Be", "3c", 0, 0.5, 0.5], ["Se", "4e", 0.2618, 0.2618, 0.2618]], "relaxed_in": "r²SCAN", "starting_structure": "a calculated one, made by putting other elements into a structure from the Materials Project or the Crystallography Open Database and relaxing it with the learned potential PET-OMat"}, "ground_state": {"method": "r²SCAN", "program": "our DFT code", "energy_above_hull_meV_per_atom": 25, "magnetic_order": "none"}, "run_times": {"this_property": ["Our DFT code, r²SCAN single point with Bader charges (8 atoms, 256 k-points): 12 s on 4 vCPUs (AMD EPYC)."]}}